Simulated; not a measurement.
{"formula": "CsAuP2S7", "space_group": "C2/c", "property": "relaxed structure and formation energy", "method": {"name": "r²SCAN+rVV10", "program": "dft"}, "notes": ["The values with spin–orbit coupling rest on a further run, with no atom moved. All the others leave it out.", "The hull is built from a list of measured and predicted phases of these elements, in the same method. Most of those were relaxed by a learned potential and then loosely by DFT, which in a few left the potential's cell as it was.", "In our tests the cohesive energies of 22 transition metals missed by 0.4 eV per atom on average, and a compound carries its elements' errors in proportion.", "A label such as S1 counts that element's sites, in the structure's order.", "The formation energy is relative to bcc Cs, fcc Au, black P (measured enthalpies usually start from red P or else from white P, which lies higher) and orthorhombic S₈.", "Our list of phases has no other structure of this formula, so none was compared.", "The gap in r²SCAN+rVV10 is typically 20 to 30% too narrow, by our tests."], "values": {"formation_energy_eV_per_atom": -0.502, "energy_above_hull_meV_per_atom": 0, "cohesive_energy_eV_per_atom": 3.52, "band_gap_eV": 1.69, "gap_is_direct": false, "least_direct_gap_eV": 1.77, "density_g_per_cm3": 3.56, "volume_Å3_per_atom": 26.12, "magnetic_order": "none", "formation_energy_with_spin_orbit_eV_per_atom": -0.506, "band_gap_with_spin_orbit_eV": 1.7, "least_direct_gap_with_spin_orbit_eV": 1.78, "dimensions_of_bonding": 3, "is_polar": false, "nearest_neighbours_Å": {"P–S": 1.95, "Au–S": 2.36, "Cs–S": 3.52}, "neighbours": {"Cs": "13 S at 3.52 to 4.28 Å [2 more S at 5.05 Å]", "Au": "4 S (2 at 2.36 and 2 at 2.37 Å) [AuS₄ square, angles 83 to 97°]", "P": "4 S (1 at 1.95, 2 at 2.07 and 1 at 2.15 Å)", "S1": "2 P at 2.15 Å (104° apart) and 1 Cs at 3.91 Å", "S2": "1 P at 2.07 Å, 1 Au at 2.37 Å (P–S–Au 88°) and 1 Cs at 4.16 Å", "S3": "1 P at 1.95 Å and 2 Cs at 3.52 and 3.54 Å", "S4": "1 P at 2.07 Å, 1 Au at 2.36 Å (P–S–Au 89°) and 2 Cs at 3.58 and 4.12 Å"}, "shortest_distances_of_other_pairs_Å": {"Cs–P": 4.34}, "lowest_mixture_of_other_formulas": [{"formula": "AuPS4", "space_group": "P-1", "share_of_atoms": 0.545, "formation_energy_eV_per_atom": -0.18, "structure_is_from": "the Materials Project"}, {"formula": "Cs2P2S6", "space_group": "Immm", "share_of_atoms": 0.455, "formation_energy_eV_per_atom": -0.851, "structure_is_from": "the Materials Project"}], "energy_above_that_mixture_meV_per_atom": -17}, "structure": {"cell": {"a": 8.433, "b": 9.241, "c": 14.744, "beta": 89.98}, "sites": [["Cs", "4e", 0, 0.2698, 0.25], ["Au", "4c", 0.25, 0.25, 0], ["P", "8f", 0.0137, 0.1631, 0.6358], ["S", "4e", 0, 0.6932, 0.25], ["S", "8f", 0.0174, 0.3111, 0.5306], ["S", "8f", 0.1901, 0.029, 0.6492], ["S", "8f", 0.2031, 0.0682, 0.8905]], "relaxed_in": "r²SCAN+rVV10", "before_relaxation": {"source": "a guess, made by putting other elements into another crystal's structure, and relaxing or resizing it with learned potentials", "space_group": "C2/c", "cell": {"a": 8.331, "b": 10.054, "c": 15.426, "beta": 92.47}, "sites": [["Cs", "4e", 0, 0.2409, 0.25], ["Au", "4c", 0.25, 0.25, 0], ["P", "8f", 0.011, 0.1712, 0.6408], ["S", "4e", 0, 0.6975, 0.25], ["S", "8f", 0.0179, 0.3085, 0.5413], ["S", "8f", 0.1869, 0.0445, 0.6563], ["S", "8f", 0.2129, 0.0899, 0.8889]]}}, "notes_on_the_results": {"notes": ["DFT reaches this structure both by itself and after a learned potential has taken the relaxation's first steps. No distortion of lower symmetry was looked for, except any that an order of spins or orbitals brings, so the crystal may be unstable against one.", "Through its 4 S, Au shares edges with 2 P. Through its 4 S, P shares an edge with 1 Au, and a corner with 1 P (P–S–P 104°). That count leaves out Cs.", "No moments survive from a start with parallel spins.", "The band gap is indirect, from a point near k = (0.27, 0, −0.17) to the zone-boundary point k = (0, 1, 0). The least direct gap lies at the zone-boundary point k = (0, 1, 0). Here k is in the reciprocal axes of the conventional cell."], "on_the_method": {"known_error": "On compounds with a large volume per atom in our tests, it missed measured formation enthalpies by 0.06 eV per atom and volumes by 1.7% on average. Its competing phases and elements may have used any of our builds. Put on one zero, their energies agreed within 0.13 meV per atom in nine of ten, but about one magnetic run in fifty ended in another state."}}, "run_times": {"relaxation_and_ground_state": ["The learned potential PET-MAD, first guess at the structure, which DFT may not use (22 atoms): 15 s on 4 vCPUs (AMD EPYC).", "r²SCAN+rVV10 single point, 3 runs (22 atoms): from 11 s (16 k-points, spin-polarised) to 20 s (72 k-points) on 16 vCPUs (Intel Xeon), summing to 44 s.", "r²SCAN+rVV10 single point (22 atoms, 16 k-points): 19 s on 4 vCPUs (Intel Xeon).", "r²SCAN+rVV10 relaxation, 4 runs (22 atoms): from 5 s (16 k-points, 2 steps) to 30 s (12 k-points, 8 steps) on 16 vCPUs (Intel Xeon), summing to 68 s.", "r²SCAN+rVV10 single point with band energies, 2 runs (22 atoms, 16 k-points): 15 s (bands at 51 k-points) and 16 s (bands at 50 k-points) on 16 vCPUs (Intel Xeon).", "r²SCAN+rVV10+SOC single point with band energies (22 atoms, 16 k-points, bands at 11 k-points): 37 s on 16 vCPUs (Intel Xeon).", "Together these used 50 vCPU-minutes."]}}